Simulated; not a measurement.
{"material": "HfO2 with Gd on 12.5% of the cation sites, Ti on 6.25% of the cation sites and compensating vacancies on 3.12% of the O sites, stress-free", "wanted": "its permittivity, stiffness and piezoelectric constants", "series": ["Fluorite oxides with 4 Gd on cation sites, 2 Ti on cation sites and 2 anion vacancies, in a cell of 32 formula units, stress-free: the host changes", "HfO2 with 4 X on cation sites, 2 Ti on cation sites and 2 anion vacancies, in a cell of 32 formula units, stress-free: the element X changes", "HfO2 with 4 Gd on cation sites, 2 X on cation sites and 2 anion vacancies, in a cell of 32 formula units, stress-free: the element X changes", "HfO2 with 2n Gd on cation sites, n Ti on cation sites and n anion vacancies, in a cell of 32 formula units, stress-free: the number n changes"], "method": "Plane-wave PAW DFT in our DFT code, at 0 K, in a neutral periodic cell of 32 formula units, Hf26Gd4Ti2O62, with a smooth cutoff centred at 570 eV (510 in HSE06). Structures were searched with the learned potential PET-MAD, and relaxed on the forces of r²SCAN+rVV10. The cations are in one fixed quasi-random arrangement. Vacancies and guest anions are on the lowest sites that a search of each stress-free phase found. The search for the tetragonal phase leans against forms in which Hf and Zr lose their eighth bond, so such a form can lie lower. The cell's edges are relaxed and its angles held, but for the monoclinic one. The 4f shell of Gd is held in the core. Values in r²SCAN, PBEsol, LDA and HSE06 are each relaxed again in that functional, on its own lattice. Gaps are between the last filled and the first empty level on four k-points that include Γ, after a search for lower electronic states. Optical permittivities and Born charges are by perturbation theory, on k-points that our DFT code refines. The ions' harmonic response, the stiffness and the Berry phases are by finite differences on the k-point (¼, ¼, ¼), and in HSE06 on those four points.", "definitions": "Permittivities are relative and at fixed strain, stiffnesses are at fixed field, and piezoelectric constants are the proper ones. All are those of one domain, with no part from moving walls, hopping defects or a change of phase. Axes 1, 2 and 3 are x, y and z, which lie along or near each cell's a, b and c. In the polar phase a is the long axis, and c points along the polarisation as counted from the fluorite structure. The tetragonal phase has a cell like the fluorite's, and its fourfold axis is that of its largest shift, which is usually a. d33f is along c, with the plane across it clamped. A mean is a third of the trace. The effective polar frequency is that at which one vibration with all the Born charges' strength would give the ions' part of the permittivity. The shifts are means along axis 3, for a field or a strain along it, and linearity is tested only there. Coordinations are Hoppe's effective ones.", "known_errors": ["Mean errors of r²SCAN+rVV10 against measurements at room temperature, with marks that were set beforehand: monoclinic and polar fluorites' static permittivity, 17% on 4 values (mark 25%); bulk yttria-stabilised zirconia's static permittivity, 21% on 4 values (mark 20%) and 44% on 1 change with doping, which misses; doped tetragonal and cubic films' static permittivity, 41% on 6 values (mark 25%), which misses; yttria-stabilised zirconia's optical permittivity, 9% on 1 value (mark 10%).", "For HfO2 and its alloys alone, the sizes were off by these amounts: static permittivity −31 to +145% (8 values).", "For ZrO2 and its alloys alone, the sizes were off by these amounts: static permittivity −11 to +27% (6 values); optical permittivity +9% (1 value).", "Laboratories differ by up to about half on these permittivities. Stiffnesses, piezoelectric constants, strained films and uncompensated vacancies weren't checked against measurements.", "Against denser k-meshes, in one or two doped cells, the semilocal permittivities, stiffnesses and e33 moved by 0.2% at most, and the shears' e by under 2%, but the one k-point splits tetragonal HfO2's two equal principal values by up to 6%.", "In 16 polar cells VASP, along our DFT code's patterns of shifts, differed on average by 2.9% in the ions' part of ε33, 3.7% in e33 and 0.6% in C33.", "In 3 doped hafnias, the standard deviation between two or three quasi-random arrangements was 0 to 2% in the monoclinic phase's mean static permittivity, 1 to 5% in the polar one's, 18 to 39% in the tetragonal one's and 7 to 43% in e33.", "In 5 doped zirconias, the standard deviation between two or three quasi-random arrangements was 0 to 1% in the monoclinic phase's mean static permittivity, 1 to 10% in the polar one's, 2 to 7% in the tetragonal one's and 3 to 32% in e33."], "doubts": ["Some of these results are doubtful; see the notes after them."], "phases": {"polar orthorhombic (Pca2₁)": {"mean_static_permittivity": {"r²SCAN+rVV10": 23.2, "r²SCAN": 23.9, "PBEsol": 24.6, "LDA": 23.4, "HSE06": 23.2}, "static_permittivity_11_22_33": {"r²SCAN+rVV10": [20.1, 24.1, 25.3], "r²SCAN": [20.8, 25.0, 26.0], "PBEsol": [21.3, 26.0, 26.5], "LDA": [20.2, 24.7, 25.4], "HSE06": [20.0, 24.0, 25.4]}, "mean_optical_permittivity": {"r²SCAN+rVV10": 4.73, "r²SCAN": 4.71, "PBEsol": 5.14, "LDA": 5.16, "HSE06": 4.4}, "e33_C_per_m2": {"r²SCAN+rVV10": -0.69, "r²SCAN": -0.63, "PBEsol": -0.65, "LDA": -0.69, "HSE06": -0.64}, "e31_C_per_m2": {"r²SCAN+rVV10": -0.64, "r²SCAN": -0.82, "PBEsol": -0.6, "LDA": -0.37, "HSE06": -0.86}, "e32_C_per_m2": {"r²SCAN+rVV10": -0.59, "r²SCAN": -0.6, "PBEsol": -0.56, "LDA": -0.53, "HSE06": -0.57}, "e15_C_per_m2": {"r²SCAN+rVV10": 0.05, "r²SCAN": 0.01, "PBEsol": 0.05, "LDA": 0.11, "HSE06": 0.01}, "e24_C_per_m2": {"r²SCAN+rVV10": 0.67, "r²SCAN": 0.66, "PBEsol": 0.7, "LDA": 0.75, "HSE06": 0.58}, "d33_pm_per_V": {"r²SCAN+rVV10": -1.2, "r²SCAN": -0.9, "PBEsol": -1.2, "LDA": -1.4, "HSE06": -1.0}, "d31_pm_per_V": {"r²SCAN+rVV10": -1.1, "r²SCAN": -1.8, "PBEsol": -1.0, "LDA": -0.2, "HSE06": -2.0}, "d32_pm_per_V": {"r²SCAN+rVV10": -0.7, "r²SCAN": -0.6, "PBEsol": -0.7, "LDA": -0.8, "HSE06": -0.5}, "d15_pm_per_V": {"r²SCAN+rVV10": 0.6, "r²SCAN": 0.1, "PBEsol": 0.7, "LDA": 1.5, "HSE06": 0.1}, "d24_pm_per_V": {"r²SCAN+rVV10": 8.5, "r²SCAN": 8.5, "PBEsol": 9.5, "LDA": 9.6, "HSE06": 7.4}, "d33f_pm_per_V": {"r²SCAN+rVV10": -1.75, "r²SCAN": -1.6, "PBEsol": -1.72, "LDA": -1.75, "HSE06": -1.63}, "C11_C22_C33_GPa": {"r²SCAN+rVV10": [366, 394, 394], "r²SCAN": [354, 389, 392], "PBEsol": [349, 376, 377], "LDA": [374, 399, 395], "HSE06": [351, 392, 396]}, "C23_C13_C12_GPa": {"r²SCAN+rVV10": [133, 115, 149], "r²SCAN": [129, 109, 141], "PBEsol": [129, 112, 143], "LDA": [140, 124, 158], "HSE06": [128, 105, 137]}, "C44_C55_C66_GPa": {"r²SCAN+rVV10": [79, 71, 92], "r²SCAN": [78, 68, 90], "PBEsol": [74, 66, 87], "LDA": [79, 71, 93], "HSE06": [79, 67, 90]}, "Hill_bulk_and_shear_moduli_GPa": {"r²SCAN+rVV10": [216, 96], "r²SCAN": [210, 94], "PBEsol": [207, 90], "LDA": [223, 95], "HSE06": [208, 95]}, "gap_eV": {"r²SCAN+rVV10": 3.38, "r²SCAN": 3.38, "PBEsol": 3.01, "LDA": 3.02, "HSE06": 4.7}, "lattice_constants_A": {"r²SCAN+rVV10": [5.212, 5.08, 5.088], "r²SCAN": [5.229, 5.092, 5.103], "PBEsol": [5.207, 5.076, 5.085], "LDA": [5.158, 5.036, 5.041], "HSE06": [5.227, 5.094, 5.103]}, "what_explains_them_in_r²SCAN+rVV10": {"volume_per_cation_site_A3": 33.68, "density_g_per_cm3": 9.796, "by_element": {"Gd": {"coordination": 6.9, "bond_A": 2.316, "bader_charge_e": 2.21, "mean_born_charge_e": 4.06, "shift_against_O_pm_per_MV_per_cm": 1.02, "shift_against_O_pm_per_percent_of_strain": -1.42}, "Hf": {"coordination": 6.6, "bond_A": 2.128, "bader_charge_e": 2.72, "mean_born_charge_e": 5.18, "shift_against_O_pm_per_MV_per_cm": 0.83, "shift_against_O_pm_per_percent_of_strain": -0.48}, "Ti": {"coordination": 5.4, "bond_A": 1.957, "bader_charge_e": 2.33, "mean_born_charge_e": 4.83, "shift_against_O_pm_per_MV_per_cm": 0.82, "shift_against_O_pm_per_percent_of_strain": -0.71}, "O": {"coordination": 3.3, "bond_A": 2.126, "bader_charge_e": -1.36, "mean_born_charge_e": -2.59}}, "largest_shear_stress_that_the_held_shape_leaves_GPa": 0.4, "anions'_mean_polar_shift_A": 0.215, "vacancies'_and_guest_anions'_sites": [{"what": "anion vacancy", "bonded_sites": ["Hf", "Ti", "Ti"], "nearest_dopant_A": 2.0, "nearest_vacancy_A": 4.7}, {"what": "anion vacancy", "bonded_sites": ["Hf", "Hf", "Hf"], "nearest_dopant_A": 3.6, "nearest_vacancy_A": 4.7}], "effective_polar_frequency_per_cm": 287, "ions'_part_of_the_permittivity_33": {"linear": 20.6, "between fields of ±1 MV/cm": 20.7}, "with_the_ions_clamped": {"e33_C_per_m2": 0.44, "C33_GPa": 445}, "ions'_part_of_e33_C_per_m2": {"linear": -1.13, "between strains of ±0.5%": -1.13}}}, "tetragonal (P4₂/nmc)": {"mean_static_permittivity": {"r²SCAN+rVV10": 23.6, "r²SCAN": 24.1, "PBEsol": 24.6, "LDA": 23.5, "HSE06": 23.2}, "static_permittivity's_principal_values": {"r²SCAN+rVV10": [20.5, 24.8, 25.6], "r²SCAN": [20.9, 25.3, 26.0], "PBEsol": [21.6, 25.3, 26.8], "LDA": [20.8, 23.9, 25.8], "HSE06": [20.0, 24.6, 25.1]}, "mean_optical_permittivity": {"r²SCAN+rVV10": 4.75, "r²SCAN": 4.72, "PBEsol": 5.15, "LDA": 5.17, "HSE06": 4.41}, "Hill_bulk_and_shear_moduli_GPa": {"r²SCAN+rVV10": [217, 89]}, "gap_eV": {"r²SCAN+rVV10": 3.44, "r²SCAN": 3.45, "PBEsol": 3.08, "LDA": 3.07, "HSE06": 4.82}, "lattice_constants_A": {"r²SCAN+rVV10": [5.114, 5.13, 5.103], "r²SCAN": [5.13, 5.145, 5.117], "PBEsol": [5.11, 5.126, 5.101], "LDA": [5.064, 5.08, 5.056], "HSE06": [5.128, 5.145, 5.116]}, "share_of_Hf_and_Zr_with_eight_bonds_of_those_that_vacancies_allow": {"r²SCAN+rVV10": 0.26, "r²SCAN": 0.26, "PBEsol": 0.26, "LDA": 0.26, "HSE06": 0.26}, "note": "In r²SCAN+rVV10 it's nearer to the cubic phase than to the tetragonal one.", "what_explains_them_in_r²SCAN+rVV10": {"volume_per_cation_site_A3": 33.47, "density_g_per_cm3": 9.855, "by_element": {"Gd": {"coordination": 7.7, "bond_A": 2.366, "bader_charge_e": 2.22, "mean_born_charge_e": 4.05, "shift_against_O_pm_per_MV_per_cm": 0.76}, "Hf": {"coordination": 6.7, "bond_A": 2.134, "bader_charge_e": 2.73, "mean_born_charge_e": 5.2, "shift_against_O_pm_per_MV_per_cm": 0.7}, "Ti": {"coordination": 5.0, "bond_A": 1.944, "bader_charge_e": 2.33, "mean_born_charge_e": 4.91, "shift_against_O_pm_per_MV_per_cm": 0.87}, "O": {"coordination": 3.4, "bond_A": 2.136, "bader_charge_e": -1.36, "mean_born_charge_e": -2.6}}, "largest_shear_stress_that_the_held_shape_leaves_GPa": 1.6, "anions'_mean_tetragonal_shift_along_a_b_c_A": [0.12, 0.07, 0.02], "vacancies'_and_guest_anions'_sites": [{"what": "anion vacancy", "bonded_sites": ["Hf", "Hf", "Hf", "Ti"], "nearest_dopant_A": 2.2, "nearest_vacancy_A": 5.7}, {"what": "anion vacancy", "bonded_sites": ["Hf", "Hf", "Hf", "Hf"], "nearest_dopant_A": 4.2, "nearest_vacancy_A": 5.7}], "effective_polar_frequency_per_cm": 285, "ions'_part_of_the_permittivity_33": {"linear": 18.7, "between fields of ±1 MV/cm": 18.7}}}, "monoclinic (P2₁/c)": {"mean_static_permittivity": {"r²SCAN+rVV10": 18.6, "r²SCAN": 19.6, "PBEsol": 19.4, "LDA": 18.2, "HSE06": 18.8}, "static_permittivity's_principal_values": {"r²SCAN+rVV10": [15.0, 19.1, 21.6], "r²SCAN": [15.4, 19.7, 23.9], "PBEsol": [15.7, 20.0, 22.6], "LDA": [15.0, 19.0, 20.8], "HSE06": [15.2, 19.2, 21.9]}, "mean_optical_permittivity": {"r²SCAN+rVV10": 4.59, "r²SCAN": 4.54, "PBEsol": 4.95, "LDA": 4.99, "HSE06": 4.23}, "Hill_bulk_and_shear_moduli_GPa": {"r²SCAN+rVV10": [158, 89]}, "gap_eV": {"r²SCAN+rVV10": 3.3, "r²SCAN": 3.26, "PBEsol": 2.9, "LDA": 2.9, "HSE06": 4.62}, "lattice_constants_A": {"r²SCAN+rVV10": [5.26, 5.14, 5.216], "r²SCAN": [5.303, 5.168, 5.217], "PBEsol": [5.276, 5.15, 5.208], "LDA": [5.212, 5.098, 5.17], "HSE06": [5.327, 5.186, 5.201]}, "what_explains_them_in_r²SCAN+rVV10": {"angles_deg": [90.0, 90.0, 99.1], "volume_per_cation_site_A3": 34.8, "density_g_per_cm3": 9.479, "by_element": {"Gd": {"coordination": 6.4, "bond_A": 2.283, "bader_charge_e": 2.2, "mean_born_charge_e": 4.03, "shift_against_O_pm_per_MV_per_cm": 0.58}, "Hf": {"coordination": 6.5, "bond_A": 2.123, "bader_charge_e": 2.71, "mean_born_charge_e": 5.1, "shift_against_O_pm_per_MV_per_cm": 0.55}, "Ti": {"coordination": 5.3, "bond_A": 1.957, "bader_charge_e": 2.32, "mean_born_charge_e": 4.8, "shift_against_O_pm_per_MV_per_cm": 0.71}, "O": {"coordination": 3.3, "bond_A": 2.119, "bader_charge_e": -1.35, "mean_born_charge_e": -2.55}}, "largest_shear_stress_that_the_held_shape_leaves_GPa": 1.4, "vacancies'_and_guest_anions'_sites": [{"what": "anion vacancy", "bonded_sites": ["Gd", "Hf", "Ti"], "nearest_dopant_A": 2.1, "nearest_vacancy_A": 2.6}, {"what": "anion vacancy", "bonded_sites": ["Gd", "Hf", "Ti"], "nearest_dopant_A": 2.1, "nearest_vacancy_A": 2.6}], "effective_polar_frequency_per_cm": 324, "ions'_part_of_the_permittivity_33": {"linear": 14.7, "between fields of ±1 MV/cm": 14.7}}}}, "changes": {"from": "HfO2, stress-free", "the polar phase's mean static permittivity": {"r²SCAN+rVV10": 2.3, "r²SCAN": 2.3, "PBEsol": 2.3, "LDA": 2.3, "HSE06": 2.4, "methods_agree_on_the_sign": "yes"}, "the polar phase's e33, in C/m²": {"r²SCAN+rVV10": 0.71, "r²SCAN": 0.64, "PBEsol": 0.69, "LDA": 0.78, "HSE06": 0.66, "methods_agree_on_the_sign": "yes"}, "the polar phase's d33 with its plane clamped, in pm/V": {"r²SCAN+rVV10": 1.67, "r²SCAN": 1.5, "PBEsol": 1.7, "LDA": 1.89, "HSE06": 1.48, "methods_agree_on_the_sign": "yes"}, "the tetragonal phase's mean static permittivity": {"r²SCAN+rVV10": -56.0, "r²SCAN": -98.0, "PBEsol": -60.8, "LDA": -32.7, "HSE06": -58.1, "methods_agree_on_the_sign": "yes"}, "the monoclinic phase's mean static permittivity": {"r²SCAN+rVV10": 1.3, "r²SCAN": 2.0, "PBEsol": 1.2, "LDA": 0.7, "HSE06": 1.8, "methods_agree_on_the_sign": "yes"}}, "r²SCAN+rVV10_structure_of_the_polar_phase": {"cell_A": [[10.423, 0.0, 0.0], [0.0, 10.159, 0.0], [0.0, 0.0, 10.176]], "fractional_positions": {"Gd": "0.9957 0.0000 0.0004; 0.4956 0.5027 0.4955; 0.5071 0.2543 0.2491; 0.2581 0.5026 0.7492", "Hf": "0.9825 0.9938 0.4982; 0.0134 0.7692 0.7520; 0.9927 0.7544 0.2625; 0.9749 0.4855 0.9891; 0.9846 0.4843 0.5140; 0.0206 0.2491 0.7476; 0.0170 0.2613 0.2530; 0.7638 0.9919 0.7479; 0.7642 0.9942 0.2487; 0.7568 0.7521 0.0083; 0.7345 0.7540 0.5112; 0.7678 0.4854 0.2622; 0.7295 0.2605 0.9999; 0.7319 0.2509 0.4995; 0.4873 0.9899 0.9939; 0.4860 0.9907 0.4982; 0.5199 0.7589 0.2457; 0.4852 0.4949 0.0025; 0.5132 0.2628 0.7501; 0.2692 0.9951 0.7442; 0.2648 0.9864 0.2494; 0.2458 0.7644 0.9940; 0.2289 0.7575 0.4930; 0.2609 0.4935 0.2512; 0.2358 0.2654 0.0010; 0.2380 0.2593 0.4993", "Ti": "0.7675 0.4651 0.7446; 0.5066 0.7700 0.7452", "O": "0.8656 0.8525 0.8713; 0.8824 0.8509 0.6225; 0.8607 0.8581 0.3772; 0.8800 0.8605 0.1301; 0.8185 0.5950 0.8772; 0.8236 0.5859 0.6110; 0.9144 0.6035 0.3684; 0.8843 0.6209 0.1215; 0.8711 0.3518 0.8699; 0.8807 0.3495 0.6306; 0.8722 0.3546 0.3800; 0.8754 0.3621 0.1253; 0.9334 0.0840 0.8027; 0.8158 0.0846 0.5692; 0.9351 0.0917 0.3205; 0.8123 0.1023 0.0789; 0.6188 0.8598 0.8694; 0.6327 0.9009 0.6224; 0.6156 0.8821 0.3772; 0.6353 0.8982 0.1203; 0.5890 0.6631 0.6236; 0.6686 0.6443 0.3492; 0.5953 0.6534 0.0755; 0.6204 0.4053 0.8692; 0.6428 0.3841 0.6322; 0.6346 0.3871 0.3742; 0.6355 0.4033 0.1198; 0.6842 0.1573 0.8193; 0.5621 0.1610 0.5677; 0.6828 0.1455 0.3332; 0.5631 0.1625 0.0492; 0.3671 0.8638 0.8721; 0.3881 0.8552 0.6275; 0.3616 0.8434 0.3737; 0.3888 0.8546 0.1208; 0.4419 0.6225 0.8349; 0.3203 0.6071 0.5647; 0.4263 0.5946 0.2944; 0.3124 0.5954 0.0617; 0.3775 0.3585 0.8786; 0.3794 0.3480 0.6272; 0.3561 0.3630 0.3754; 0.3683 0.3659 0.1199; 0.4378 0.0868 0.8131; 0.3145 0.0838 0.5646; 0.4284 0.0671 0.3202; 0.3140 0.0849 0.0683; 0.1321 0.8858 0.8615; 0.1288 0.8873 0.6214; 0.1093 0.8950 0.3709; 0.1339 0.8529 0.1269; 0.0947 0.6419 0.9006; 0.0776 0.6389 0.6135; 0.1614 0.6536 0.3262; 0.1103 0.3813 0.8780; 0.1285 0.3815 0.6225; 0.1133 0.3937 0.3772; 0.1193 0.4227 0.1240; 0.1851 0.1541 0.8267; 0.0697 0.1535 0.5698; 0.1854 0.1586 0.3176; 0.0743 0.1814 0.0794"}}, "notes_on_the_results": {"doubts": ["In every method the polar cell lies 26% of the way from the pure phase to the antipolar phase, so its piezoelectric constants can be far from an undistorted one's.", "In every method the tetragonal cell has distorted with the cell's own period, and only 26% of the Hf and Zr that could have eight bonds keep them. That can halve its permittivity."]}, "run_times": ["one phase's search with PET-MAD, and its r²SCAN+rVV10 relaxations in our DFT code, 6 runs (94 atoms): 1,023 to 3,722 s each on 8 vCPUs (AMD EPYC, Intel Xeon).", "r²SCAN+rVV10 relaxations and responses to fields and strains, for 3 phases, in our DFT code (94 atoms): 3,848 s on 16 vCPUs (AMD EPYC).", "the phases relaxed again in r²SCAN, in our DFT code, with steps from PET-MAD (94 atoms): 157 s on 8 vCPUs (AMD EPYC).", "r²SCAN relaxations and responses to fields and strains, for 3 phases, in our DFT code (94 atoms): 4,168 s on 16 vCPUs (AMD EPYC 9755).", "the phases relaxed again in PBEsol, in our DFT code, with steps from PET-MAD (94 atoms): 834 s on 8 vCPUs (Intel Xeon).", "PBEsol relaxations and responses to fields and strains, for 3 phases, in our DFT code (94 atoms): 1,982 s on 16 vCPUs (Intel Xeon 6975P-C).", "the phases relaxed again in LDA, in our DFT code, with steps from PET-MAD (94 atoms): 792 s on 8 vCPUs (Intel Xeon).", "LDA relaxations and responses to fields and strains, for 3 phases, in our DFT code (94 atoms): 2,887 s on 16 vCPUs (AMD EPYC 9755).", "HSE06 relaxations and responses to fields and strains, for 3 phases, in our DFT code (94 atoms): 29,389 s on 16 vCPUs (Intel Xeon 6975P-C)."]}